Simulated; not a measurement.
{"formula": "Tl2SmErS4", "space_group": "P2/m", "property": "band gap", "method": {"name": "HSE06, without phonons or spin–orbit coupling, but for the values that name the coupling", "program": "our DFT code", "known_error": "In our tests on six semiconductors with 4f electrons in the core, HSE06's gap was narrower than the measured one, mostly an edge of absorption, by 0.35 eV on average and by up to 0.6."}, "notes": ["Real 4f levels can lie within the gap, and absorb light below it.", "Coordinates of k are in the reciprocal axes of the conventional cell.", "The remaining notes are on the crystal's structure and ground state.", "Sm and Er are calculated as trivalent, with their 4f electrons held in the core, so those moments and levels are left out. Their PAW files are pslibrary's, regenerated with an added f projector that was set by agreement with VASP.", "Sm's empty 4f level may really lie below the conduction band, and narrow the gap.", "The ground state's values with spin–orbit coupling are our DFT code's without it, plus the changes that VASP finds in r²SCAN, since our DFT code can't add it with our PAW files that hold 4f electrons in the core."], "caution": "The crystal's structure or ground state is in some doubt; see the notes after the results.", "structure": {"cell": {"a": 6.954, "b": 4.012, "c": 7.805, "beta": 107.25}, "sites": [["Tl", "1a", 0, 0, 0], ["Tl", "1e", 0.5, 0.5, 0], ["Sm", "1f", 0, 0.5, 0.5], ["Er", "1g", 0.5, 0, 0.5], ["S", "2m", 0.2417, 0, 0.7028], ["S", "2n", 0.274, 0.5, 0.3005]], "relaxed_in": "r²SCAN+rVV10", "starting_structure": "a calculated one from the Alexandria database"}, "values": {"band_gap_eV": 1.99, "gap_type": "indirect", "valence_top_at": "zone-boundary point k = (0, 0, 0.5)", "conduction_bottom_at": "zone-boundary point k = (0.5, 0.5, −0.5)", "least_direct_gap_eV": 2.29, "least_direct_gap_at": "zone-boundary point k = (0, 0, 0.5)", "band_gap_with_spin_orbit_eV": 1.87, "least_direct_gap_with_spin_orbit_eV": 2.27}, "ground_state": {"method": "r²SCAN+rVV10", "program": "our DFT code", "energy_above_hull_meV_per_atom": 4, "band_gap_eV": 1.66, "band_gap_with_spin_orbit_eV": 1.54, "magnetic_order_without_4f_moments": "none"}, "notes_on_the_results": {"notes": ["The gap with spin–orbit coupling is HSE06's, less the 0.12 eV that the coupling takes from the gap in VASP's r²SCAN on this structure. That is only an estimate, and may be too wide, since VASP's band edges weren't searched for. The least direct gap with it is estimated in the same way. The coupling can't be added in our DFT code, since our PAW files with 4f electrons in the core are only scalar-relativistic.", "The remaining notes are on the crystal's structure and ground state.", "The ground state's band edges weren't searched for again with spin–orbit coupling, so its gap with that may be too wide."]}, "run_times": {"this_property": ["Our DFT code, HSE06 single point with band energies (8 atoms, 50 k-points, bands at 5 k-points): 1.9 min on 16 vCPUs (Intel Xeon)."]}}